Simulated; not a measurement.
{"formula": "BiFeO3", "space_group": "R3c", "property": "surface energy and band edges", "of": {"face": "(0 1 -1 2)", "terminations": ["O, with Bi at 0.31 Å beneath it as cut", "O, with Fe at 0.08 Å beneath it as cut"]}, "method": {"name": "r²SCAN+U (U = 2.5 eV on Fe) on a slab", "program": "dft"}, "notes": ["The cut breaks 6.3 Bi–O (2.51 Å) and 6.3 Fe–O (1.96 Å) bonds per nm², for the two new faces together.", "The slab's two sides differ, so its energy and stress are their means, and any pair of numbers is in the order of the terminations.", "With a U, the d or f electrons at a face may have several states, and no other was sought.", "The slab is bare and stoichiometric. A learned potential (PET-OMat) chose its cut.", "The values leave out spin–orbit coupling.", "The remaining notes are on the crystal's structure and ground state.", "In our tests on oxides, the gap in r²SCAN with a U missed measured ones by 0.5 eV on average, and was about as often too wide as too narrow.", "r²SCAN+U can choose the wrong magnetic order, or give one to a crystal that really has none."], "caution": "Some of these results are doubtful; see the notes after them.", "values": {"mean_surface_energy_J_per_m2": null, "ionisation_energy_eV": null, "electron_affinity_eV": null}, "structure": {"cell": {"a": 5.586, "c": 13.906}, "sites": [["Bi", "6a", 0, 0, 0], ["Fe", "6a", 0, 0, 0.2207], ["O", "18b", 0.1094, 0.352, 0.2854]], "relaxed_in": "r²SCAN+U (U = 2.5 eV on Fe)", "starting_structure": "a measured one from the Crystallography Open Database", "slab": {"atoms": 50, "thickness_A": 19.9, "surface_cell": {"a": 5.59, "b": 5.65, "gamma": 90.0}}}, "ground_state": {"method": "r²SCAN+U", "program": "dft", "energy_above_hull_meV_per_atom": 4, "magnetic_order": "antiferromagnetic"}, "notes_on_the_results": {"notes": ["As cut, the slab has an electric field inside, from a polar cut or from charge that passes between its sides, and it wasn't relaxed. Another termination of this face needn't have one. Such a field tilts a slab's levels, and makes its energy depend on its thickness. So its figures are unreliable, and none is given as a value."], "on_the_method": {"known_error": "None applies, since it gives no value."}}, "run_times": {"this_property": ["The learned potential PET-OMat, first guess at the structure, which DFT may not use (10 atoms): 9 s on 4 vCPUs (AMD EPYC).", "The learned potential PET-OMat, screening and relaxations of candidate slabs, 5 runs (at most 96 atoms): from 46 s (1 face) to 4.1 min (13 faces) on 16 vCPUs (AMD EPYC), summing to 9.6 min.", "r²SCAN+U single point, 16 runs (spin-polarised): from 26 s (20 atoms, 81 k-points) to 10 min (80 atoms, 9 k-points, cell with vacuum) on 16 vCPUs, summing to 61 min.", "r²SCAN+U single point, 5 runs (10 atoms, spin-polarised): from 49 s (108 k-points) to 61 s (96 k-points) on 4 vCPUs (Intel Xeon), summing to 4.8 min.", "r²SCAN+U single point, 2 runs (spin-polarised, cell with vacuum): 20 min (50 atoms, 100 k-points) and 51 min (60 atoms, 70 k-points) on 32 vCPUs (AMD EPYC).", "r²SCAN+U relaxation in a fixed cell, 5 runs (spin-polarised, cell with vacuum): from 5.7 min (30 atoms, 9 k-points, 10 steps) to 43 min (80 atoms, 4 k-points, 20 steps) on 16 vCPUs, summing to 97 min.", "r²SCAN+U single point with band energies, 2 runs (spin-polarised, cell with vacuum): 6.5 min (50 atoms, 16 k-points, bands at 38 k-points) and 10 min (60 atoms, 12 k-points, bands at 29 k-points) on 16 vCPUs (AMD EPYC).", "r²SCAN+U single point with band energies (10 atoms, 4×4×4 k-mesh, bands at 1 k-point, spin-polarised): 18 s on 4 vCPUs (Intel Xeon).", "HSE06 single point with band energies (10 atoms, 4×4×4 k-mesh, bands at 4 k-points, spin-polarised): 47 s on 16 vCPUs (AMD EPYC 9R45).", "HSE06 single point, 2 runs (spin-polarised, cell with vacuum): 22 min (30 atoms, 9 k-points) and 28 min (40 atoms, 6 k-points) on 16 vCPUs (Intel Xeon).", "Together these used 101 vCPU-hours.", "These runs were for 6 cuts of its faces together."]}}